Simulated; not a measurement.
{"formula": "VRu3Si2", "space_group": "P4/mmm", "property": "magnetic ground state among collinear orders", "method": {"name": "r²SCAN", "program": "dft", "known_error": "On metals of V to Ni other than oxides and halides in our tests, it told rightly whether a magnet has a net moment or is an antiferromagnet in 82 of 96, made strong magnets' net moments 14% too large on average, and gave moments to 13 of 22 that have no magnetic order. Its competing phases and elements may have used any of our builds. Put on one zero, their energies agreed within 0.13 meV per atom in nine of ten, but about one magnetic run in fifty ended in another state."}, "notes": ["The moments are spins alone, and a site's is that within a sphere whose radius is about 0.4 of its atom's shortest bond.", "A label such as Ru2 counts that element's sites, in the structure's order.", "The polarisation is averaged over about 0.1 eV.", "Moments that are too large can reverse the polarisation's sign, as they do in iron.", "In our tests r²SCAN made most magnetic metals' net moments too large, a few by over half. A weak moment can be several times too large, and even a large one may not be real."], "caution": "Some of these results are doubtful; see the notes after them.", "values": {"magnetic_order": "ferromagnetic", "kind_of_order_is_decided_in_this_method": false, "net_moment_μB_per_formula_unit": 1.15, "magnetisation_T": 0.18, "site_moments_μB": {"V": 1.11, "Ru2": -0.05}, "spin_polarisation_at_fermi_level_percent": 56, "list_of_orders": [{"order": "spins opposed in none of the V–V pairs at 2.92 Å, none at 4.13 Å and all at 8.95 Å", "energy_meV_per_magnetic_atom": -1.8}, {"order": "spins opposed in none of the V–V pairs at 2.92 Å, none at 4.13 Å and half at 8.95 Å", "energy_meV_per_magnetic_atom": -0.4}, {"order": "parallel spins", "energy_meV_per_magnetic_atom": 0}, {"order": "spins opposed in 1/4 of the V–V pairs at 2.92 Å, half at 4.13 Å and none at 8.95 Å", "energy_meV_per_magnetic_atom": 10.6}]}, "structure": {"cell": {"a": 2.921, "c": 8.937}, "sites": [["V", "1a", 0, 0, 0], ["Ru", "1d", 0.5, 0.5, 0.5], ["Ru", "2h", 0.5, 0.5, 0.1785], ["Si", "2g", 0, 0, 0.335]], "relaxed_in": "r²SCAN", "starting_structure": "a calculated one from the Alexandria database"}, "ground_state": {"method": "r²SCAN", "program": "dft", "energy_above_hull_meV_per_atom": 63}, "notes_on_the_results": {"notes": ["By their coarse meshes of k-points, the list's energies can be several meV off.", "The magnetic order is undecided, since the lowest states are too close to rank with confidence. One of them has opposed spins and no net moment, and the values are for another.", "This is the lowest state found from ten collinear starts. The list's distances and energies, per V, are from rougher runs with fewer k-points, on the structure relaxed from parallel spins. With the two compared states relaxed and with the full k-points, the best other state lies 0.2 meV per V higher. The list leaves out further states, from +22 up."]}}